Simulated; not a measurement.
{"material": "amorphous AlLuO₃ on GaSb", "family": "amorphous insulators on silicon, germanium and other cubic channels", "design": {"channel": "GaSb", "host": "Al", "guest": "Lu", "share": 0.5, "nitrogen": 0}, "what": "one cell of amorphous AlLuO₃", "formula": "Al22Lu22O66", "method": "Quenched from the melt with the learned potential PET-MAD, which also gave the vibrations, and relaxed with its cell in r²SCAN (our DFT code). The gap with vibrations is from one snapshot, so its difference from the gap at rest is noisy. A gap is at Γ. It passes over one filled level for every 20 anions, and up to as many empty ones that are spread over fewer than ten atoms. The optical permittivity is from r²SCAN in VASP.", "check_against_measurements": {"summary": "This method failed its check, against internal photoemission from one group on 12 channels and photoemission from seven groups on silicon. Between channels, a change in the insulator's conduction edge over the channel's valence edge was 0.68 eV off (root mean square), where 0.5 was allowed and predicting no change gives 0.70. A change of insulator was 0.69 eV off for electrons, against 0.64, and 0.87 for holes, against 0.92. Without silica, both were about twice as far off as predicting no change. Against internal photoemission, the conduction edges of insulators other than silica lay 0.5 eV too low on silicon, on average, and 0.5 eV too high on germanium. Barriers for holes were 0.7 eV too high on average, and Al₂O₃'s and HfO₂'s on silicon 0.9 to 2.3 eV too high. Nine of the alloy channels weren't compared, SiGe among them. The channel's gap, which the barrier for electrons subtracts, is unchecked, as are the density, the permittivity and the bonds.", "properties": {}}, "caveats": ["By our own rule, a cell is partly crystallised if its cations' strongest Bragg peak is over half a perfect crystal's. Glassy ones have 0.15 to 0.4 of it, and some lie between.", "The hybrid's gaps of these glasses can miss those of real films by about 2 eV either way. Silica's is 9.9 eV against a measured 8.9 (Afanas'ev and Stesmans, 2000)."], "quench_ps": 14.4, "partly_crystallised": false, "density_g_cm3": 6.832, "optical_permittivity_zz": 3.331, "gap_ev": {"r2scan": 4.308, "hse06": 5.403, "dielectric_dependent_pbe0": 6.629, "dielectric_dependent_pbe0_with_vibrations": 6.614}, "cations": {"Al": {"anions_around": 4.5, "median_bond_angstrom": 1.796}, "Lu": {"anions_around": 6.773, "median_bond_angstrom": 2.259}}, "largest_force_left_ev_angstrom": 0.037, "structure_from_learned_potential": {"lattice_angstrom": [[11.06, 0.0, 0.0], [0.0, 11.06, 0.0], [0.0, 0.0, 11.06]], "sites_fractional": [["Al", 0.6074, 0.3378, 0.671], ["O", 0.6016, 0.813, 0.4525], ["O", 0.4631, 0.0962, 0.7515], ["Lu", 0.3673, 0.9975, 0.505], ["O", 0.4755, 0.2874, 0.6037], ["Lu", 0.8789, 0.9837, 0.3826], ["O", 0.2215, 0.1085, 0.783], ["O", 0.0877, 0.6466, 0.5273], ["Lu", 0.7341, 0.4162, 0.3883], ["O", 0.766, 0.7048, 0.8494], ["O", 0.2678, 0.4346, 0.5085], ["O", 0.6325, 0.7183, 0.1], ["O", 0.9448, 0.4226, 0.3193], ["Lu", 0.2286, 0.5723, 0.6539], ["O", 0.3402, 0.872, 0.3596], ["Al", 0.1568, 0.71, 0.1859], ["Lu", 0.9951, 0.7, 0.8976], ["Lu", 0.6305, 0.8253, 0.2636], ["Lu", 0.0275, 0.0705, 0.7979], ["O", 0.9706, 0.8773, 0.8056], ["Lu", 0.5133, 0.5696, 0.1453], ["O", 0.5302, 0.075, 0.4842], ["O", 0.6461, 0.8928, 0.7017], ["Lu", 0.7821, 0.5549, 0.719], ["O", 0.0261, 0.6345, 0.2589], ["Al", 0.1032, 0.1155, 0.4983], ["O", 0.8253, 0.3851, 0.842], ["Al", 0.8138, 0.2235, 0.811], ["O", 0.3886, 0.6792, 0.5439], ["Lu", 0.9089, 0.6596, 0.4116], ["O", 0.6488, 0.2365, 0.7989], ["O", 0.6127, 0.2372, 0.0737], ["Lu", 0.7763, 0.9075, 0.8489], ["Al", 0.5015, 0.9161, 0.9972], ["Lu", 0.1394, 0.5008, 0.3778], ["O", 0.9195, 0.0103, 0.1753], ["Al", 0.9981, 0.2188, 0.0457], ["Al", 0.303, 0.3907, 0.1127], ["O", 0.2482, 0.645, 0.3099], ["O", 0.3494, 0.8985, 0.6715], ["O", 0.8492, 0.5611, 0.0408], ["O", 0.7341, 0.2742, 0.5828], ["Al", 0.3425, 0.0047, 0.7899], ["O", 0.0593, 0.1947, 0.2031], ["O", 0.4857, 0.9163, 0.1542], ["Lu", 0.7555, 0.1024, 0.1119], ["Al", 0.7524, 0.6817, 0.0075], ["O", 0.9721, 0.5544, 0.7826], ["O", 0.8776, 0.8116, 0.5387], ["O", 0.8641, 0.4648, 0.5505], ["Al", 0.3632, 0.7142, 0.3911], ["Al", 0.9448, 0.2624, 0.2973], ["O", 0.3898, 0.5968, 0.7855], ["Al", 0.4877, 0.4863, 0.8502], ["O", 0.5918, 0.5094, 0.9707], ["O", 0.3727, 0.0221, 0.955], ["Al", 0.8983, 0.3088, 0.578], ["O", 0.249, 0.0314, 0.1758], ["O", 0.6837, 0.0124, 0.2683], ["O", 0.6572, 0.4404, 0.2003], ["O", 0.1012, 0.099, 0.9941], ["Lu", 0.4934, 0.1957, 0.9185], ["Al", 0.598, 0.6402, 0.459], ["O", 0.4981, 0.6661, 0.3177], ["O", 0.2561, 0.1545, 0.5192], ["O", 0.4237, 0.3867, 0.2238], ["Lu", 0.2964, 0.2712, 0.693], ["O", 0.5882, 0.2543, 0.3449], ["Lu", 0.2928, 0.6829, 0.9398], ["Al", 0.0159, 0.401, 0.8147], ["O", 0.9613, 0.2614, 0.7228], ["O", 0.6043, 0.4786, 0.7355], ["O", 0.7422, 0.0087, 0.507], ["O", 0.6423, 0.993, 0.9726], ["O", 0.1628, 0.7198, 0.7849], ["Al", 0.9265, 0.8495, 0.1618], ["O", 0.8604, 0.8074, 0.0267], ["Al", 0.3367, 0.9006, 0.2016], ["Al", 0.6591, 0.1132, 0.393], ["O", 0.8767, 0.1542, 0.9484], ["Al", 0.0879, 0.0299, 0.2113], ["O", 0.1774, 0.4228, 0.202], ["Al", 0.2547, 0.1079, 0.0343], ["O", 0.4183, 0.3447, 0.8336], ["O", 0.7338, 0.6092, 0.3729], ["O", 0.3565, 0.5196, 0.0301], ["O", 0.8124, 0.1838, 0.3453], ["Lu", 0.0061, 0.4833, 0.1286], ["O", 0.6665, 0.6784, 0.6086], ["O", 0.815, 0.0718, 0.7478], ["Lu", 0.7441, 0.3998, 0.0184], ["O", 0.0825, 0.8572, 0.1846], ["O", 0.8413, 0.8136, 0.2905], ["O", 0.0714, 0.022, 0.3728], ["O", 0.0415, 0.3563, 0.9699], ["Lu", 0.6342, 0.0844, 0.6563], ["O", 0.4526, 0.8064, 0.8943], ["O", 0.1133, 0.6396, 0.0385], ["Al", 0.5622, 0.3127, 0.2028], ["O", 0.1641, 0.4067, 0.7418], ["O", 0.87, 0.2903, 0.1347], ["Al", 0.7154, 0.8405, 0.5624], ["O", 0.0026, 0.2409, 0.473], ["O", 0.2932, 0.775, 0.1156], ["O", 0.569, 0.4788, 0.4712], ["Lu", 0.0525, 0.8182, 0.6356], ["O", 0.3267, 0.2473, 0.0439], ["Lu", 0.4295, 0.3592, 0.4371], ["Lu", 0.4883, 0.7513, 0.7015], ["O", 0.0631, 0.0095, 0.6117]]}, "structure_after_r2scan": {"lattice_angstrom": [[11.03, 0.365, -0.083], [0.365, 10.925, 0.118], [-0.083, 0.118, 11.105]], "sites_fractional": [["Al", 0.6017, 0.3956, 0.6052], ["O", 0.5892, 0.8425, 0.4496], ["O", 0.4625, 0.1065, 0.7544], ["Lu", 0.4055, 0.9547, 0.5002], ["O", 0.4904, 0.2922, 0.6026], ["Lu", 0.8831, 0.9849, 0.3882], ["O", 0.2228, 0.1051, 0.7735], ["O", 0.0876, 0.6458, 0.5304], ["Lu", 0.7351, 0.437, 0.3613], ["O", 0.7707, 0.7124, 0.8458], ["O", 0.2654, 0.4069, 0.5254], ["O", 0.6267, 0.7452, 0.0805], ["O", 0.9338, 0.4213, 0.31], ["Lu", 0.1988, 0.5534, 0.6741], ["O", 0.3252, 0.8589, 0.3589], ["Al", 0.163, 0.695, 0.1909], ["Lu", 0.992, 0.7047, 0.8939], ["Lu", 0.6445, 0.8241, 0.2659], ["Lu", 0.0309, 0.0753, 0.798], ["O", 0.9655, 0.8838, 0.8018], ["Lu", 0.4979, 0.5999, 0.1266], ["O", 0.5179, 0.0975, 0.4618], ["O", 0.6377, 0.9104, 0.6975], ["Lu", 0.7888, 0.5599, 0.7161], ["O", 0.0287, 0.6306, 0.2638], ["Al", 0.1168, 0.1099, 0.4941], ["O", 0.8318, 0.3983, 0.8395], ["Al", 0.8083, 0.236, 0.8075], ["O", 0.4297, 0.6897, 0.5323], ["Lu", 0.9103, 0.6602, 0.4175], ["O", 0.658, 0.2534, 0.8612], ["O", 0.6019, 0.2375, 0.0932], ["Lu", 0.7698, 0.9235, 0.8396], ["Al", 0.516, 0.8897, 0.0094], ["Lu", 0.1425, 0.4822, 0.3837], ["O", 0.9245, 0.0097, 0.1736], ["Al", 0.9954, 0.2134, 0.0446], ["Al", 0.297, 0.3781, 0.122], ["O", 0.2533, 0.622, 0.3182], ["O", 0.3677, 0.891, 0.6802], ["O", 0.8312, 0.5546, 0.0442], ["O", 0.7398, 0.2934, 0.6046], ["Al", 0.3526, 0.0044, 0.7896], ["O", 0.0589, 0.1901, 0.2004], ["O", 0.4843, 0.9134, 0.1633], ["Lu", 0.7546, 0.1015, 0.1003], ["Al", 0.7549, 0.6919, 0.0038], ["O", 0.983, 0.557, 0.7747], ["O", 0.8742, 0.8203, 0.5376], ["O", 0.8712, 0.4756, 0.5436], ["Al", 0.3648, 0.7002, 0.3867], ["Al", 0.9422, 0.2581, 0.2918], ["O", 0.3741, 0.5893, 0.7803], ["Al", 0.4873, 0.4762, 0.8371], ["O", 0.5752, 0.5215, 0.9599], ["O", 0.3769, 0.0092, 0.9535], ["Al", 0.904, 0.3141, 0.5745], ["O", 0.2482, 0.0229, 0.1728], ["O", 0.69, 0.0179, 0.2648], ["O", 0.6302, 0.4561, 0.1921], ["O", 0.1064, 0.0966, 0.9866], ["Lu", 0.4954, 0.1881, 0.9327], ["Al", 0.5897, 0.6562, 0.464], ["O", 0.5027, 0.6739, 0.3093], ["O", 0.2751, 0.1331, 0.5023], ["O", 0.4012, 0.35, 0.2466], ["Lu", 0.3063, 0.2667, 0.6992], ["O", 0.6043, 0.2745, 0.3557], ["Lu", 0.2881, 0.6767, 0.938], ["Al", 0.0091, 0.3954, 0.8217], ["O", 0.9618, 0.2618, 0.7228], ["O", 0.5999, 0.4962, 0.7252], ["O", 0.7344, 0.022, 0.5073], ["O", 0.6385, 0.9893, 0.9751], ["O", 0.1569, 0.7207, 0.787], ["Al", 0.9361, 0.8466, 0.1638], ["O", 0.8662, 0.8053, 0.0305], ["Al", 0.3372, 0.8878, 0.2025], ["Al", 0.6629, 0.1201, 0.3855], ["O", 0.884, 0.1519, 0.9407], ["Al", 0.0907, 0.0231, 0.214], ["O", 0.1687, 0.4128, 0.2078], ["Al", 0.2584, 0.0999, 0.032], ["O", 0.4144, 0.342, 0.8363], ["O", 0.727, 0.6353, 0.3662], ["O", 0.3463, 0.5108, 0.0462], ["O", 0.8227, 0.183, 0.3589], ["Lu", 0.9985, 0.4849, 0.1286], ["O", 0.6746, 0.6943, 0.6038], ["O", 0.8012, 0.087, 0.7419], ["Lu", 0.7241, 0.3936, 0.0066], ["O", 0.0932, 0.8496, 0.1886], ["O", 0.8511, 0.8175, 0.2918], ["O", 0.0732, 0.0176, 0.3739], ["O", 0.0357, 0.356, 0.9777], ["Lu", 0.6251, 0.1216, 0.6504], ["O", 0.455, 0.7832, 0.9079], ["O", 0.1101, 0.6416, 0.0408], ["Al", 0.5523, 0.3226, 0.2137], ["O", 0.1594, 0.389, 0.7576], ["O", 0.8571, 0.2812, 0.1324], ["Al", 0.7082, 0.858, 0.5617], ["O", 0.0178, 0.2481, 0.4736], ["O", 0.3079, 0.7519, 0.1244], ["O", 0.5909, 0.4903, 0.4792], ["Lu", 0.0492, 0.8235, 0.6348], ["O", 0.3233, 0.2394, 0.0434], ["Lu", 0.4022, 0.2718, 0.4336], ["Lu", 0.4987, 0.7347, 0.7159], ["O", 0.0655, 0.012, 0.609]]}, "run_times": ["r²SCAN and HSE06 on the channel's crystal in our DFT code (8 atoms): 64 s on 16 vCPUs (AMD EPYC).", "melt, quench and vibrations of the glass with PET-MAD, 6 runs (110 atoms): 2,992 to 3,443 s each on 4 vCPUs (AMD EPYC).", "r²SCAN relaxation of the glass in our DFT code, 6 runs (110 atoms): 153 to 963 s each on 16 vCPUs (AMD EPYC, Intel Xeon).", "levels of the glass in our DFT code, once with HSE06 and twice with dielectric-dependent PBE0, 6 runs (110 atoms): 305 to 1,086 s each on 16 vCPUs (AMD EPYC, Intel Xeon).", "melt and quench of the insulator on the channel with PET-MAD, 10 runs (265 atoms): 640 to 1,580 s each on 16 vCPUs (AMD EPYC, Intel Xeon).", "r²SCAN relaxation of the stack in our DFT code, 10 runs (265 atoms): 433 to 1,292 s each on 16 vCPUs (AMD EPYC, Intel Xeon)."]}